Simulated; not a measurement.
{"formula": "HgCdS2", "space_group": "Pna2_1", "property": "spin–orbit splittings at the band edges", "method": {"name": "r²SCAN with spin–orbit coupling", "program": "dft", "known_error": "In our tests on 11 semiconductors with no atom heavier than tellurium, r²SCAN's split-off energies were typically 5% under the measured ones (in Carrier and Wei, arXiv:cond-mat/0403409), while its gaps are usually too narrow, and its spin splittings have had only one test against measurement (Sakano et al., arXiv:1205.3005)."}, "notes": ["The bands, and so the gap, were made self-consistent with spin–orbit coupling, with no atom moved.", "The remaining notes are on the crystal's structure and ground state.", "Without spin–orbit coupling, a narrow gap in r²SCAN+rVV10 of a compound of Sb, Te, Hg or Tl can be too wide as well as too narrow."], "caution": "Some of these results are doubtful; see the notes after them.", "structure": {"cell": {"a": 7.2, "b": 8.304, "c": 6.777}, "sites": [["Hg", "4a", 0.0834, 0.1245, 0], ["Cd", "4a", 0.0838, 0.6245, 0.0002], ["S", "4a", 0.0821, 0.6237, 0.6261], ["S", "4a", 0.0844, 0.1269, 0.6224]], "relaxed_in": "r²SCAN+rVV10", "starting_structure": "a calculated one from the Alexandria database"}, "values": {"r²SCAN_gap_without_the_coupling_eV": 0.75, "r²SCAN_gap_with_the_coupling_eV": 0.72, "valence_top_at": "Γ", "conduction_bottom_at": "Γ", "valence_spin_splitting_meV": 0, "valence_spin_splitting_coefficient_α_eV_Å": 0.09, "conduction_spin_splitting_meV": 0, "conduction_spin_splitting_coefficient_α_eV_Å": "under 0.05"}, "ground_state": {"method": "r²SCAN+rVV10", "program": "dft", "energy_above_hull_meV_per_atom": 25, "magnetic_order": "none"}, "notes_on_the_results": {"notes": ["r²SCAN's gap with the coupling, 0.72 eV, is well under HSE06's with spin–orbit coupling, 1.31, which can make the spin splittings many times too large.", "Without the coupling, the valence edge at Γ has three levels within 77 meV. With it, the second pair of levels there lies 28 meV lower than the first, and the third 95 meV lower. The closest fit to one threefold level has a split-off energy of 36 meV, with the reverse of the coupling's sign in p orbitals. That doesn't count as a value, since unrelated levels can fit so small an energy by chance.", "Without the coupling, the conduction edge isn't a threefold level that lies clear of the other bands, so it gets no split-off energy.", "Spins at the valence edge: the band's two branches lie within 1 meV of each other. Near Γ they part by 2αk, with a linear coefficient α of 0.09 eV Å across [0 0 1] and next to nothing along it. The two branches carry next to no spin.", "Spins at the conduction edge: the band's two branches lie within 1 meV of each other. Near Γ they have no splitting that is linear in k, or one with a coefficient under 0.05 eV Å. The fit gives about 0.042, which is too small to be resolved here."]}, "run_times": {"this_property": ["r²SCAN single point, 2 runs (16 atoms): 27 s (36 k-points) and 38 s (96 k-points) on 4 vCPUs (AMD EPYC).", "r²SCAN single point with band energies (16 atoms, 72 k-points, bands at 93 k-points): 34 s on 16 vCPUs (AMD EPYC).", "r²SCAN single point with band energies (16 atoms, 72 k-points, bands at 4 k-points): 43 s on 4 vCPUs (AMD EPYC).", "r²SCAN+SOC single point with band energies (16 atoms, 36 k-points, with a search for the band edges over many further k-points): 2.4 min on 16 vCPUs (AMD EPYC).", "Together these used 55 vCPU-minutes."]}}